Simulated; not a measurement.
{"formula": "Lu3Al5O12", "space_group": "Ia-3d", "property": "electronic permittivity and Born charges", "method": {"name": "HSE06 perturbation theory, with the ions held, on the structure from r²SCAN", "program": "dft", "known_error": "In our tests of HSE06 on 19 crystals without moments, the electronic permittivity was typically 2% from the measured one, and at worst 35% too low."}, "notes": ["The indices and the reflectance, at normal incidence, hold well below the gap and above the vibrations, and the polarisability is by Clausius and Mossotti's relation.", "Tensors have x along a and y in the plane of a and b, and a Born tensor is that of the atom at its site's listed position, with a row for each direction of the field. An element's sites are numbered in the structure's order.", "The structure's stability wasn't tested in HSE06.", "The remaining notes are on the crystal's structure and ground state.", "The gap in r²SCAN is typically 20 to 30% too narrow, by our tests."], "structure": {"cell": {"a": 11.897}, "sites": [["Lu", "24c", 0.125, 0, 0.25], ["Al", "16a", 0, 0, 0], ["Al", "24d", 0.375, 0, 0.25], ["O", "96h", 0.0298, 0.0522, 0.6494]], "relaxed_in": "r²SCAN", "starting_structure": "a calculated one from the Materials Project"}, "values": {"electronic_permittivity": 3.32, "refractive_index": 1.82, "principal_refractive_indices": [1.822, 1.822, 1.822], "birefringence": 0.0, "reflectance_below_the_gap": 0.085, "electronic_polarisability_Å3_per_formula_unit": 21.9, "electronic_permittivity_tensor": [[3.32, 0, 0], [0, 3.32, 0], [0, 0, 3.32]], "born_charges_e": [{"site": "Lu", "mean": 3.62, "tensor": [[3.69, 0, 0], [0, 3.59, -0.17], [0, -0.17, 3.59]]}, {"site": "Al1", "mean": 3.03, "tensor": [[3.03, 0.13, 0.22], [0.22, 3.03, 0.13], [0.13, 0.22, 3.03]]}, {"site": "Al2", "mean": 2.7, "tensor": [[3.03, 0, 0], [0, 2.53, 0.07], [0, -0.07, 2.53]]}, {"site": "O", "mean": -2.08, "tensor": [[-2.06, -0.01, -0.02], [0.03, -2.03, 0.18], [0, 0.1, -2.17]]}]}, "measured": ["The measured refractive index is 1.811, for light of 1,970 nm, on a single crystal (quoted by Swanson, thesis, 2021).", "An index that is measured with visible or near-infrared light lies above its long-wavelength limit, and the more so the nearer the light is to the gap.", "Measured: refractive index 1.84 (garnet, single crystal, at 633 nm).", "Measured: refractive index 1.83 (garnet, at 589 nm, synthetic).", "Measured: refractive index 1.8184 (garnet, at 589.3 nm)."], "ground_state": {"method": "r²SCAN", "program": "dft", "energy_above_hull_meV_per_atom": 0, "magnetic_order": "none"}, "run_times": {"this_property": ["HSE06 single point (80 atoms, 2×2×2 k-mesh): 5.0 min on 16 vCPUs (AMD EPYC).", "HSE06 DFPT permittivity and Born charges with their ground state (80 atoms, 2×2×2 k-mesh): 17 min on 32 vCPUs (AMD EPYC).", "Together these used 10 vCPU-hours."]}}